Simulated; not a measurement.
{"film": "amorphous Ga–Zn oxide (Ga:Zn = 1:1)", "defect": "one H in an oxygen vacancy", "method": "Plane-wave PAW DFT in VASP 6.6.1, with the potentials In_d, Ga_d_GW, Zn, O and H, at 450 eV, in a periodic amorphous cell of about 72 metal atoms, made self-consistent at the one k-point (¼, ¼, ¼). Each run begins with a rough one in PBEsol, which in a charged cell gives a BRMIX warning, as it starts from neutral atoms. Every run is a single point at a structure that r²SCAN relaxed in our DFT code, in a cell that a learned potential had quenched. A defect's structure is a minimum from a search about one site. It needn't be the lowest there, nor its charge the stable one. The cell has one defect for about 100 O, and a uniform background cancels any charge. Its O are matched to the perfect film's by the least movement, which also names any vacant site, and a distance from the defect is from the nearest of that site and its H. r²SCAN and LAK are meta-GGAs, and HSE06 is a screened hybrid. A shift is a core electron's binding energy, as XPS sees it, less its element's mean in the perfect cell. An initial-state shift has no hole, and is that of the depth of r²SCAN's 1s level, for the metals too. A shift with the hole comes from the cost in total energy of taking an electron from one atom's O 1s, In 3d, Ga 2p or Zn 2p shell and out of the cell, while the valence electrons relax, without spin, and the atoms and the other core electrons are held. That cost less the 1s level's depth is set against its mean over eight O, or two atoms of that metal, drawn at random from the perfect cell, and the difference is added to the initial-state shift. A defect's cell is aligned with the perfect one on the levels of the half of the atoms that lie furthest from the defect. The atoms described are any hydroxyl's O, the nearest metal to any H on metal and, where electrons are trapped, the nearby metal or pair of metals whose spheres gain most s electrons in r²SCAN. Beside an H, those must also match the metals that hold the electrons in our DFT code. If that leaves no O or no metal, the most changed one is added, which is that within 4 Å whose 1s level the defect moves most, up or down. In, Ga and Zn count as bonded to O within 2.65, 2.35 and 2.5 Å, and to H within 2.45, 2.2 and 2.25, and H to O within 1.3.", "film's_making": "The film is modelled by 8 cubic, periodic and stoichiometric cells of 162 atoms, with no surface and no hydrogen of their own. A learned potential cooled each from a melt, at 10 K/ps from 1,900 to 700 K, at no pressure. r²SCAN relaxed the cells to zero pressure, though a cube keeps a shear stress of about 1 GPa, and aged them: it put a vacancy (neutral, and +2) or a proton at each O, or a hydride beside each metal atom, relaxed, undid that and relaxed again, and kept any form that was over 0.04 eV lower with no O–O or metal–metal bond. A wider search can still find lower ones. A sputtered or ALD film isn't made so, and its structure may differ.", "known_errors": "An initial-state shift can have the wrong sign beside a defect: in our first 450 or so defects, r²SCAN's hole added 0.4 to 1.0 eV at a hydroxyl, and took 0.3 to 1.0 eV from a metal with trapped electrons, 0.2 ± 0.1 from a hydride's metal and 0.1 ± 0.2 from an O beside a vacancy. Beside a charged defect that was alone, with no free carriers, the shifts would be roughly 0.2 eV higher for each positive charge and lower for each negative one, which can be 100% of them, and that isn't added. The few drawn atoms leave the zero of the shifts with a hole unsure by about 0.04 eV, or 8% of a shift of 0.5 eV. In five defects' cells, a cutoff of 600 eV or four k-points moved r²SCAN's shifts by at most 0.01 eV, or 2% of their mean size. Between gases, such shifts were within about 5% of those of PySCF with all electrons, though each metal had only two or three gases. No larger cell was tried, and no second code has repeated a film.", "lab_check": "Against hydroxyls' measured O 1s shifts in eight crystalline hydroxides and oxyhydroxides, r²SCAN's were 14% (0.16 eV) off on average, mostly too small, which passes our bar of 25%. LAK's and HSE06's were 12% off. In amorphous InGaZnO₄, ZnGa₂O₄ and ZnAl₂O₄, seven separations of O 1s from a metal's line, less the same in that metal's own oxide, were 92% (0.23 eV) off in r²SCAN, which misses that bar, though the sources themselves scatter by 0.1 to 0.3 eV. The shifts of metal–metal bonds in GaSe and InSe had the right sign and were 33% too small, but are too few for a test. No shift at a vacancy or a hydride was checked.", "series": "XPS shifts: single H atoms in oxygen vacancies in amorphous Ga–Zn oxide (Ga:Zn = 1:1)", "cell": {"name": "cell 6, site 89", "atoms_with_no_defect": "Ga36 Zn36 O90", "side_Å": 12.66, "film's_density_g/cm³": 5.17}, "charge": "−1", "hydrogen_is": "H on metal", "metals_about_the_vacant_site_in_the_perfect_film": "Ga2Zn", "atoms_within_4_Å_of_the_defect_or_described_below,_by_their_numbers_in_this_cell,_xyz_in_Å": "the vacant site: 0.07 0.32 0.14; H 161: 0.00 0.00 0.00; Ga 6: 0.46 -1.52 0.12; Zn 45: 0.06 1.50 -1.58; Ga 13: 0.34 2.92 0.43; O 128: 2.85 -0.02 0.20; O 136: -0.99 -2.62 0.16; O 100: 1.56 -2.01 -1.29; Zn 37: -2.49 -1.43 0.12; O 114: 1.36 -1.97 1.79; Zn 39: -1.56 1.17 2.54; O 79: -0.31 0.22 -3.01; O 157: -2.42 -0.46 1.84; Ga 15: 2.68 -0.57 -1.58; O 103: 2.01 0.99 -2.30; O 116: -1.00 2.90 1.71; O 139: -2.78 -0.40 -1.59; O 147: 1.87 2.61 1.59; O 135: -0.17 0.16 3.43; Ga 22: 3.21 1.75 0.64; Ga 30: -1.66 -0.96 -2.98; O 92: -1.76 2.42 -2.08; Ga 12: 0.31 -1.57 3.33; Zn 67: 3.17 -1.09 1.98; Ga 32: -3.25 1.39 -1.80", "about_this_form": ["Its H is bonded as at charge +1, and metals nearby trap the two further electrons. Except in Ga-rich films with no In, such forms nearly always lie over their site's form at +1 in HSE06, even with the Fermi level at the conduction edge."], "atoms": [{"line": "O 1s of atom 135", "is": "the most changed O within 4 Å", "neighbours_(and_how_many_O_each_metal_has)": "Ga at 1.80 Å (4 O), Zn at 1.93 Å (4 O), Zn at 1.93 Å (4 O)", "from_the_defect_Å": 3.3, "in_the_perfect_film": "Ga at 1.84 Å (4 O), Ga at 1.90 Å (4 O), Zn at 1.99 Å (4 O)", "moved_from_there_Å": 0.33, "initial-state_shift_in_r²SCAN_eV": -0.29, "of_which_the_change_from_the_perfect_film_eV": -0.83, "shift_with_the_hole_eV": {"r²SCAN": -0.3, "LAK": -0.31, "HSE06": -0.32}}, {"line": "Ga 2p of atom 6", "is": "the nearest metal to an H on metal", "neighbours": "O at 1.82, 1.86 and 1.95 Å; H at 1.59 Å; nearest metal Zn at 2.95 Å", "from_the_defect_Å": 1.59, "in_the_perfect_film": "O at 1.80, 1.83, 1.88 and 1.92 Å; nearest metal Ga at 2.93 Å", "moved_from_there_Å": 0.09, "initial-state_shift_in_r²SCAN_eV": 0.07, "of_which_the_change_from_the_perfect_film_eV": -0.07, "shift_with_the_hole_eV": {"r²SCAN": -0.15, "LAK": -0.14, "HSE06": -0.17}}, {"line": "Ga 2p of atom 13", "is": "a metal with a share of the trapped electrons", "neighbours": "O at 1.85, 1.96 and 2.31 Å; nearest metal Zn at 2.47 Å", "from_the_defect_Å": 2.63, "in_the_perfect_film": "O at 1.81, 1.83, 1.89 and 1.90 Å; nearest metal Zn at 2.98 Å", "moved_from_there_Å": 2.06, "s_electrons_gained_in_r²SCAN": 0.2, "initial-state_shift_in_r²SCAN_eV": 0.26, "of_which_the_change_from_the_perfect_film_eV": 0.05, "shift_with_the_hole_eV": {"r²SCAN": -0.2, "LAK": -0.17, "HSE06": -0.21}}, {"line": "Zn 2p of atom 45", "is": "a metal with a share of the trapped electrons", "neighbours": "O at 1.95, 2.09 and 2.14 Å; H at 2.18 Å; nearest metal Ga at 2.47 Å", "from_the_defect_Å": 2.08, "in_the_perfect_film": "O at 1.92, 1.99, 1.99 and 2.03 Å; nearest metal Zn at 2.98 Å", "moved_from_there_Å": 0.31, "s_electrons_gained_in_r²SCAN": 0.06, "initial-state_shift_in_r²SCAN_eV": 0.62, "of_which_the_change_from_the_perfect_film_eV": 0.44, "shift_with_the_hole_eV": {"r²SCAN": -0.02, "LAK": -0.06, "HSE06": -0.09}}], "other_atoms_within_4_Å": {"columns": "the atom (and its neighbours), its distance from the defect in Å, its initial-state shift in r²SCAN, and the change in that from the perfect film, in eV", "rows": ["O 128 (Ga2Zn) 2.80 -0.19 -0.06", "O 136 (GaZn2) 2.81 -0.56 -0.06", "O 100 (Ga2Zn) 2.85 0.03 -0.14", "Zn 37 (4 O) 2.87 -0.41 -0.06", "O 114 (Ga2Zn2) 2.99 0.94 -0.12", "Zn 39 (4 O, was 5 O) 3.02 -0.05 -0.16", "O 79 (GaZn2) 3.03 -0.80 -0.06", "O 157 (Zn4) 3.07 -0.51 0.07", "Ga 15 (4 O) 3.16 -0.06 -0.05", "O 103 (Ga2Zn) 3.19 -0.33 -0.26", "O 116 (GaZn3) 3.20 0.01 0.30", "O 139 (Ga2Zn) 3.23 0.12 -0.09", "O 147 (Ga3) 3.25 0.25 -0.25", "Ga 22 (4 O) 3.49 0.12 -0.11", "Ga 30 (4 O) 3.54 -0.24 -0.02", "O 92 (Ga2Zn) 3.55 -0.44 -0.45", "Ga 12 (4 O) 3.69 0.36 -0.33", "Zn 67 (4 O) 3.87 0.35 -0.06", "Ga 32 (4 O) 3.97 -0.08 -0.13"]}, "initial-state_shifts_in_r²SCAN_of_the_cell's_89_O": {"mean_change_from_the_perfect_film_of_the_12_within_4_Å_eV": -0.16, "greatest_eV": {"here": 0.94, "at_the_same_sites_in_the_perfect_film": 1.06}, "number_over_+0.8_eV": {"here": 1, "at_the_same_sites_in_the_perfect_film": 1}}, "rough_addition_to_the_shifts_beside_the_defect_if_it_were_alone,_with_no_background_or_free_carriers,_as_a_point_charge_in_the_film's_calculated_static_permittivity_eV": -0.25, "mean_seconds_for_one_hole_on_16_vCPUs,_with_the_last_two_starting_from_r²SCAN's_orbitals": {"the start in PBEsol": 221, "r²SCAN": 276, "LAK": 286, "HSE06": 2373}, "run_times": ["r²SCAN ground state, with core levels and field gradients, in VASP, 2 runs (162 atoms): 460 to 529 s each on 16 vCPUs (AMD EPYC, Intel Xeon).", "single points with a core hole in r²SCAN, then LAK, then HSE06, in VASP, 4 runs (162 atoms): 2,245 to 3,641 s each on 16 vCPUs (AMD EPYC, Intel Xeon).", "LAK ground state, with core levels and field gradients, in VASP (162 atoms): 648 s on 16 vCPUs (AMD EPYC).", "HSE06 ground state, with core levels and field gradients, in VASP (162 atoms): 4,255 s on 16 vCPUs (AMD EPYC)."]}